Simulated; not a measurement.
{"title": "On GaF₃(01-12) at its fivefold site, AlCl(CH₃)₂ hands one CH₃ to one Ga atom, and leaves with one of the surface's halogen atoms", "sort": "barrier of a ligand exchange", "process": "A model of a step in thermal atomic layer etching. Materials and reagents are varied systematically, so this pair needn't be a known or workable etch.", "equation": "F* + AlCl(CH₃)₂ → CH₃* + AlFCl(CH₃)", "notation": "A star marks what is bound to the surface. Each gas is the one written molecule, though some would condense or form dimers, as those of Al and Ga do strongly.", "surface": "GaF₃(01-12) at its fivefold site. The reacting atom is one of the top Ga atoms, chosen for its low coordination. It starts with 5 F as neighbours, of which no F is terminal. Only paths that hand the ligand to that atom were searched.", "series": [{"series": "On fluorides and fluorinated surfaces, AlCl(CH₃)₂ hands one CH₃ to a metal atom, and leaves with one of the surface's halogen atoms", "what_changes": "the surface", "here": "GaF₃(01-12) at its fivefold site"}, {"series": "On surfaces of GaF₃, AlCl(CH₃)₂ hands one CH₃ to a metal atom, and leaves with one of the surface's halogen atoms", "what_changes": "the face or the site", "here": "GaF₃(01-12) at its fivefold site"}, {"series": "On the fivefold site of the (01-12) face of a trifluoride of corner-sharing octahedra, AlCl(CH₃)₂ hands one CH₃ to a metal atom, and leaves with one of the surface's halogen atoms", "what_changes": "the compound", "here": "GaF₃"}, {"series": "On GaF₃(01-12) at its fivefold site, a reagent hands one CH₃ to one Ga atom, and leaves with one of the surface's halogen atoms", "what_changes": "the reagent", "here": "AlCl(CH₃)₂"}, {"series": "On GaF₃(01-12) at its fivefold site, a compound of Al hands one CH₃ to one Ga atom, and leaves with one of the surface's halogen atoms", "what_changes": "the ligands that stay", "here": "AlCl(CH₃)₂"}, {"series": "On GaF₃(01-12) at its fivefold site, AlCl(CH₃)₂ hands one CH₃ after another to one Ga atom", "what_changes": "the number that the atom has already", "here": 0}], "method": {"slab": "The slab was cut from the crystal, at r²SCAN+rVV10's lattice, as a stoichiometric and nonpolar one whose ending the learned potential PET-MAD chose. Both its sides were relaxed in r²SCAN+rVV10 before its lowest atoms were held. For this record DFT relaxed all but the 56 held atoms of the slab's 192 (Ga₄₈F₁₄₄), in a periodic cell of 14.21 by 14.21 Å at 86° (2.01 nm²) that is 27.5 Å high.", "dft": "Plane-wave PAW DFT, with a cutoff of 570 eV (around which the plane waves fade out), the Γ point alone, Gaussian smearing of 0.02 eV and a dipole correction. Each gas is one molecule in a box, at the same cutoff. Structures were converged on r²SCAN+rVV10's own forces, to 0.03 eV/Å unless a doubt says otherwise, by our optimiser, in which a learned potential only chooses the next point. Each energy is then a single point with a search for lower electronic states, magnetic ones included. The values in HSE06-D3(BJ), rev-vdW-DF2, RPBE and ωB97M-V are such single points on r²SCAN+rVV10's structures, and not those methods' own minima or saddles. RPBE has no dispersion term, so can put a state that dispersion binds, as it does a large adsorbed molecule, far too high.", "search": "Paths were searched with the potential PET-MAD (PET-MAD-S 1.6, learned from r²SCAN without spin), with D3(BJ) added. From 32 choices of reacting atoms it relaxed 209 poses with the bonds half made, tried to climb from 44 of them to saddles, and drove the bonds from 20 other starts, and found 30 paths, repeats included. The choices were of these sorts: Al goes to a terminal F that isn't bonded to that Ga atom; Al goes to a bridging F of the same Ga atom; Al goes to a bridging F that isn't bonded to that Ga atom. 4 of the lowest paths were then tried in DFT. The record gives one that runs downhill from the gas if there is one, and otherwise the lowest, preferring those without side reactions. Each saddle has a negative curvature in DFT, and was followed down on both sides. A lower path, or another reaction altogether, may exist. Any barrier between the gas and the path's start wasn't searched for in DFT. Where a path's products lie above its saddle, it was ranked mostly by their energy in the potential. The potential also searched for deeper bound states, from about 30 starts in which the ligand had already passed.", "zero_point_terms": "They are harmonic, from the vibrations of 17 atoms at and around the reacting bonds, with all the others held.", "warnings": "The optimiser's points go through the program's interface for dynamics, which can warn of a trajectory's energy whenever the search jumps to an unrelated structure. A real change of electronic state at a given structure shows against its single point, and is then listed as a doubt."}, "known_errors": ["This sort missed our check against the temperatures at which chlorosilanes begin to exchange Cl for F on fluoride powders, which tests only an order. Over 14 cases, the path's highest point over the free reagent in r²SCAN+rVV10 put 16 of 22 like pairs (73%) in the measured order, where the mark was 75% and chance gives 50%. No other reagent or sort of surface was tested. Si(CH₃)₄, which doesn't react, lay above SiCl₄ on 5 of the 5 fluorides that have both values, where the mark was 5 of 6. No single step's measured barrier was found.", "A search with twice the effort and another seed led DFT to a highest saddle or a product over 0.1 eV lower in 8 of 28 repeated cases (by up to 1.19 eV), and to another sort of outcome in 3. On bare oxides alone, it found a lower one in 4 of 7. A finer k-mesh changed 14 cases' energies by 0.003 eV on average (0.4% of their mean size), and by at most 0.01.", "Molecules and crystals passed our check of the changes between like cases, against measured or tabulated enthalpies, which include the vibrations that these energies lack. r²SCAN+rVV10's mean errors, with their shares of the enthalpies' mean size, were 0.17 eV (5%) for 19 sublimations of halides, 0.10 eV (9%) for 13 gaseous dimers and adducts, 0.31 eV (33%) for 9 gas reactions that each exchange two to four F for Cl (half of it from InF₃ alone) and 0.33 eV (35%) for 4 reactions that form gaseous acetylacetonates. In the first two groups its values mostly lie above the enthalpies. On r²SCAN+rVV10's structures the four shares were 4, 8, 50 and 52% in HSE06-D3(BJ); 11, 10, 39 and 46% in rev-vdW-DF2; 43, 42, 41 and 53% in RPBE; 4, 5, 35 and 24% in ωB97M-V.", "Energies are electronic ones, extrapolated to no smearing, with no zero-point, thermal or entropy terms and no spin–orbit coupling. They hold for this slab and coverage, and the slab's size wasn't varied for this case."], "reacting_bonds": {"site_and_mechanism": "Al goes to a bridging F of the same Ga atom", "bonds_to_form": ["C199–Ga44", "Al193–F96"], "bonds_to_break": ["Al193–C199"], "bonds_free_to_break_or_stay": ["F96–Ga44"]}, "outcome": "Two saddles were found on the path. This path's largest rise is from the path's end to the products apart. Off this path, a larger rise is the leaving molecule's desorption (with any later settling of the surface), after the exchange, from the most strongly bound state that a separate search found.", "values": [{"quantity": "barrier", "definition": "The energy of saddle 1 less that of the path's start. It's the path's largest rise from a minimum to a later saddle.", "eV": {"r²SCAN+rVV10": 0.31, "HSE06-D3(BJ)": 0.46, "rev-vdW-DF2": 0.47, "RPBE": 0.87, "ωB97M-V": 0.39}, "agreement": "The slab's 4 methods with dispersion span 0.16 eV, or 52% of r²SCAN+rVV10's value.", "zero_point_term_to_add_eV": {"r²SCAN+rVV10": -0.01}}, {"quantity": "saddle's energy from the gas", "definition": "The energy of saddle 1 less that of the reactants apart. It's negative where the saddle lies below the gas's level.", "eV": {"r²SCAN+rVV10": -2.03, "HSE06-D3(BJ)": -1.75, "rev-vdW-DF2": -1.54, "RPBE": -0.19, "ωB97M-V": -1.88}, "agreement": "The slab's 4 methods with dispersion agree on the sign, and span 0.49 eV, or 24% of r²SCAN+rVV10's value. RPBE, without dispersion, has the same sign as r²SCAN+rVV10.", "zero_point_term_to_add_eV": {"r²SCAN+rVV10": 0.05}}, {"quantity": "reverse barrier", "definition": "The energy of saddle 1 less that of the path's end. It's the largest such rise on the way back from the path's end.", "eV": {"r²SCAN+rVV10": 0.79, "HSE06-D3(BJ)": 0.77, "rev-vdW-DF2": 0.97, "RPBE": 0.83, "ωB97M-V": 0.86}, "agreement": "The slab's 4 methods with dispersion span 0.20 eV, or 25% of r²SCAN+rVV10's value.", "zero_point_term_to_add_eV": {"r²SCAN+rVV10": -0.06}}, {"quantity": "largest rise", "definition": "Each method's own largest rise from one state to a later one, between the reactants and the products, among the path's states that it calculated. In r²SCAN+rVV10 it's from the path's end to the products apart.", "eV": {"r²SCAN+rVV10": 2.43, "HSE06-D3(BJ)": 2.16, "rev-vdW-DF2": 1.95, "RPBE": 0.87, "ωB97M-V": 2.31}, "agreement": "The slab's 4 methods with dispersion span 0.48 eV, or 20% of r²SCAN+rVV10's value.", "zero_point_term_to_add_eV": {"r²SCAN+rVV10": -0.08}}, {"quantity": "adsorption energy", "definition": "The energy of the path's start less that of the reactants apart. It's negative where the gas binds. That state is a chemically bound adduct, with Al193–F177 formed. Only places near the reacting sites were searched.", "eV": {"r²SCAN+rVV10": -2.33, "HSE06-D3(BJ)": -2.21, "rev-vdW-DF2": -2.0, "RPBE": -1.06, "ωB97M-V": -2.27}, "agreement": "The slab's 4 methods with dispersion agree on the sign, and span 0.33 eV, or 14% of r²SCAN+rVV10's value. RPBE, without dispersion, has the same sign as r²SCAN+rVV10.", "zero_point_term_to_add_eV": {"r²SCAN+rVV10": 0.06}}, {"quantity": "reaction energy", "definition": "The energy of the products apart less that of the reactants apart. It's negative where the step releases energy. The surface after was relaxed from this path's end, and may not be in its lowest form.", "eV": {"r²SCAN+rVV10": -0.39, "HSE06-D3(BJ)": -0.35, "rev-vdW-DF2": -0.55, "RPBE": -0.31, "ωB97M-V": -0.42}, "agreement": "The slab's 4 methods with dispersion agree on the sign, and span 0.20 eV, or 51% of r²SCAN+rVV10's value. RPBE, without dispersion, has the same sign as r²SCAN+rVV10.", "zero_point_term_to_add_eV": {"r²SCAN+rVV10": 0.03}}, {"quantity": "reaction energy before anything leaves", "definition": "The energy of the path's end less that of the reactants apart.", "eV": {"r²SCAN+rVV10": -2.82, "HSE06-D3(BJ)": -2.51, "rev-vdW-DF2": -2.5, "RPBE": -1.03, "ωB97M-V": -2.74}, "agreement": "The slab's 4 methods with dispersion agree on the sign, and span 0.32 eV, or 11% of r²SCAN+rVV10's value. RPBE, without dispersion, has the same sign as r²SCAN+rVV10.", "zero_point_term_to_add_eV": {"r²SCAN+rVV10": 0.11}}, {"quantity": "desorption energy of what leaves", "definition": "The energy of the products apart less that of the path's end. It includes the surface's relaxation afterwards, and no barrier to it was searched for.", "eV": {"r²SCAN+rVV10": 2.43, "HSE06-D3(BJ)": 2.16, "rev-vdW-DF2": 1.95, "RPBE": 0.71, "ωB97M-V": 2.31}, "agreement": "The slab's 4 methods with dispersion agree on the sign, and span 0.48 eV, or 20% of r²SCAN+rVV10's value. RPBE, without dispersion, has the same sign as r²SCAN+rVV10.", "zero_point_term_to_add_eV": {"r²SCAN+rVV10": -0.08}}, {"quantity": "energy of the deepest bound state that a separate search found", "definition": "From the reactants apart. The potential proposed it, and DFT relaxed it. The way into it wasn't calculated. In it the exchange is done, and the molecule that is to leave is still adsorbed. It has the bonds Ga29–F96 1.90, Ga44–C199 1.94, F96–Al193 1.79, F184–Al193 1.80, Al193–Cl194 2.10 and Al193–C195 1.92 Å.", "eV": {"r²SCAN+rVV10": -3.23, "HSE06-D3(BJ)": -3.01, "rev-vdW-DF2": -2.92, "RPBE": -1.81, "ωB97M-V": -3.16}, "agreement": "The slab's 4 methods with dispersion agree on the sign, and span 0.31 eV, or 10% of r²SCAN+rVV10's value. RPBE, without dispersion, has the same sign as r²SCAN+rVV10."}, {"quantity": "rise from that state", "definition": "The energy of the leaving gas and the surface after the step, less that state's. It is the leaving molecule's desorption (with any later settling of the surface), after the exchange, from the most strongly bound state that a separate search found. It matters only if the molecule reaches that state. The other values count from the path's own states.", "eV": {"r²SCAN+rVV10": 2.84, "HSE06-D3(BJ)": 2.66, "rev-vdW-DF2": 2.37, "RPBE": 1.49, "ωB97M-V": 2.74}, "agreement": "The slab's 4 methods with dispersion span 0.47 eV, or 17% of r²SCAN+rVV10's value."}], "rate_constants": {"about": "log₁₀ of rates in s⁻¹ over one saddle at one site, by harmonic transition-state theory. Each takes its method's energies, and r²SCAN+rVV10's quantum vibrations of the atoms that the zero-point terms cover, with those under 50 cm⁻¹ raised to that. The spread is that of the methods with dispersion. It isn't the whole error, since tunnelling, other paths, anharmonic motion and the other atoms' entropy are left out. None is given where a barrier is too low for the theory, or from a molecule that the method binds by under 3kT. They haven't been checked against measurements, and aren't rates of growth or etching.", "tables": [{"of": "From the path's start over saddle 1. The molecule can desorb instead, so this doesn't rank gases by how readily they react. The products lie above this saddle, so the whole step can be far slower.", "rates": [{"celsius": 150, "log10_per_second": {"r²SCAN+rVV10": 7.9, "HSE06-D3(BJ)": 6.1, "rev-vdW-DF2": 6.0, "RPBE": 1.2, "ωB97M-V": 6.9}, "spread_in_decades": 1.9}, {"celsius": 250, "log10_per_second": {"r²SCAN+rVV10": 8.6, "HSE06-D3(BJ)": 7.1, "rev-vdW-DF2": 7.1, "RPBE": 3.2, "ωB97M-V": 7.8}, "spread_in_decades": 1.5}, {"celsius": 350, "log10_per_second": {"r²SCAN+rVV10": 9.0, "HSE06-D3(BJ)": 7.8, "rev-vdW-DF2": 7.8, "RPBE": 4.5, "ωB97M-V": 8.3}, "spread_in_decades": 1.2}]}, {"of": "Backwards from the path's end over saddle 1. The molecule can desorb instead, so this doesn't rank gases by how readily they react.", "rates": [{"celsius": 150, "log10_per_second": {"r²SCAN+rVV10": 3.8, "HSE06-D3(BJ)": 4.1, "rev-vdW-DF2": 1.7, "RPBE": 3.3, "ωB97M-V": 3.0}, "spread_in_decades": 2.4}, {"celsius": 250, "log10_per_second": {"r²SCAN+rVV10": 5.5, "HSE06-D3(BJ)": 5.8, "rev-vdW-DF2": 3.8, "RPBE": 5.1, "ωB97M-V": 4.9}, "spread_in_decades": 2.0}, {"celsius": 350, "log10_per_second": {"r²SCAN+rVV10": 6.7, "HSE06-D3(BJ)": 6.9, "rev-vdW-DF2": 5.3, "RPBE": 6.3, "ωB97M-V": 6.1}, "spread_in_decades": 1.6}]}]}, "notes": ["Where two minima follow each other on the path, the saddle between them wasn't located. They can differ in conformation or in bonding."], "states": {"about": "All of these are r²SCAN+rVV10's, unless a key names another method. An atom's number is its place in the cell, and a bonded neighbour is any atom within about 1.3 times the sum of the covalent radii, which at a saddle can be a mere contact. Energies count from the surface before the step, with any arriving gas far away. An imaginary wavenumber is from DFT's curvature along a direction that the optimiser's model gave, so its size is a lower limit. Stiff vibrations are the harmonic ones above 1300 cm⁻¹, of the atoms around the reacting bonds alone. A slab's gap and edges are those of the whole thin slab at its k-points, surface states and underside included, so they aren't the material's own. Where a molecule has no bound empty level, its LUMO is a state of its box. The dipole is the whole cell's, and is positive where its positive end is on top.", "in_order": [{"state": "the surface before the step", "is": "a minimum", "lengths_Å": {"F96–Ga44": 1.84}, "bonded_neighbours_Å": {"Ga44": "F173 1.83, F96 1.84, F172 1.84, F171 1.85, F175 1.85", "F96": "Ga44 1.84, Ga15 1.92"}, "bader_charges_e": {"Ga44": 2.23, "F96": -0.74}, "gap_eV": {"r²SCAN+rVV10": 4.49, "HSE06-D3(BJ)": 6.03}, "band_edges_from_the_vacuum_eV": {"r²SCAN+rVV10": {"highest_filled": -10.25, "lowest_empty": -5.76}, "HSE06-D3(BJ)": {"highest_filled": -11.43, "lowest_empty": -5.4}}, "dipole_e_Å": 0.0}, {"state": "the arriving gas", "is": "a molecule of AlC₂H₆Cl", "lengths_Å": {"Al193–C199": 1.94}, "bonded_neighbours_Å": {"Al193": "C199 1.94, C195 1.94, Cl194 2.11", "C199": "H200 1.09, H201 1.09, H202 1.09, Al193 1.94"}, "bader_charges_e": {"Al193": 2.36, "C199": -0.77}, "homo_lumo_gap_eV": {"r²SCAN+rVV10": 5.82, "HSE06-D3(BJ)": 6.49}}, {"state": "the path's start", "is": "a minimum", "energy_eV": -2.33, "lengths_Å": {"C199–Ga44": 5.09, "Al193–F96": 3.9, "Al193–C199": 1.93, "F96–Ga44": 1.87}, "bonded_neighbours_Å": {"Ga44": "F173 1.83, F172 1.84, F171 1.84, F175 1.85, F96 1.87", "F96": "Ga44 1.87, Ga15 1.91", "Al193": "F177 1.82, C195 1.93, C199 1.93, Cl194 2.33", "C199": "H202 1.09, H200 1.09, H201 1.09, Al193 1.93"}, "bader_charges_e": {"Ga44": 2.22, "F96": -0.74, "Al193": 2.42, "C199": -0.76, "sum over the atoms from the gas": 0.24}, "gap_eV": {"r²SCAN+rVV10": 1.91, "HSE06-D3(BJ)": 2.91}, "dipole_e_Å": 0.48, "other_bonds_since_the_reactants": "Ga29–Cl194 and F177–Al193 formed"}, {"state": "intermediate 1", "is": "a minimum", "energy_eV": -2.33, "lengths_Å": {"C199–Ga44": 4.13, "Al193–F96": 3.58, "Al193–C199": 1.94, "F96–Ga44": 1.86}, "other_bonds_since_the_reactants": "Ga29–Cl194 and F177–Al193 formed"}, {"state": "saddle 1", "is": "a saddle", "energy_eV": -2.03, "lengths_Å": {"C199–Ga44": 2.42, "Al193–F96": 3.02, "Al193–C199": 2.02, "F96–Ga44": 1.86}, "angles_deg": {"Al193–C199–Ga44": 102, "F96–Ga44–C199": 83, "C199–Al193–F96": 66, "Ga44–F96–Al193": 87}, "imaginary_wavenumber_per_cm": 75, "bonded_neighbours_Å": {"Ga44": "F96 1.86, F172 1.87, F171 1.87, F175 1.90, F173 1.91, H201 1.96, C199 2.42", "F96": "Ga15 1.86, Ga44 1.86", "Al193": "F177 1.79, C195 1.93, C199 2.02, Cl194 2.30", "C199": "H200 1.10, H202 1.10, H201 1.12, Al193 2.02, Ga44 2.42"}, "bader_charges_e": {"Ga44": 2.17, "F96": -0.76, "Al193": 2.44, "C199": -0.77}, "gap_eV": {"r²SCAN+rVV10": 2.95, "HSE06-D3(BJ)": 3.96}, "dipole_e_Å": 0.81, "other_bonds_since_the_reactants": "Ga29–Cl194, Ga44–H201 and F177–Al193 formed"}, {"state": "intermediate 2", "is": "a minimum", "energy_eV": -2.07, "lengths_Å": {"C199–Ga44": 2.06, "Al193–F96": 3.08, "Al193–C199": 2.17, "F96–Ga44": 1.91}, "other_bonds_since_the_reactants": "Ga29–Cl194 and F177–Al193 formed"}, {"state": "intermediate 3", "is": "a minimum", "energy_eV": -2.15, "lengths_Å": {"C199–Ga44": 2.01, "Al193–F96": 3.27, "Al193–C199": 2.4, "F96–Ga44": 1.97}, "other_bonds_since_the_reactants": "Ga29–Cl194, F177–Al193 and Al193–H202 formed"}, {"state": "saddle 2", "is": "a saddle", "energy_eV": -2.09, "lengths_Å": {"C199–Ga44": 1.97, "Al193–F96": 2.85, "Al193–C199": 2.73, "F96–Ga44": 2.02}, "angles_deg": {"Al193–C199–Ga44": 104, "F96–Ga44–C199": 83, "C199–Al193–F96": 57, "Ga44–F96–Al193": 99}, "imaginary_wavenumber_per_cm": 67, "bonded_neighbours_Å": {"Ga44": "F171 1.91, F175 1.94, F172 1.97, F173 1.99, F96 2.02, C199 1.97", "F96": "Ga15 1.82, Ga44 2.02", "Al193": "F177 1.74, C195 1.91, Cl194 2.17", "C199": "H200 1.09, H201 1.09, H202 1.12, Ga44 1.97"}, "bader_charges_e": {"Ga44": 1.97, "F96": -0.77, "Al193": 2.44, "C199": -0.41}, "gap_eV": {"r²SCAN+rVV10": 3.7, "HSE06-D3(BJ)": 4.72}, "dipole_e_Å": 1.23, "other_bonds_since_the_reactants": "Ga29–Cl194 and F177–Al193 formed"}, {"state": "the path's end", "is": "a minimum", "energy_eV": -2.82, "lengths_Å": {"C199–Ga44": 1.94, "Al193–F96": 1.81, "Al193–C199": 3.53, "F96–Ga44": 2.59}, "bonded_neighbours_Å": {"Ga44": "F171 1.88, F173 1.96, F172 1.97, F175 1.98, C199 1.94", "F96": "Al193 1.81, Ga15 1.93", "Al193": "F177 1.77, F96 1.81, C195 1.91, Cl194 2.19", "C199": "H200 1.08, H201 1.09, H202 1.09, Ga44 1.94"}, "bader_charges_e": {"Ga44": 1.85, "F96": -0.84, "Al193": 2.48, "C199": -0.39}, "gap_eV": {"r²SCAN+rVV10": 3.53, "HSE06-D3(BJ)": 4.53}, "dipole_e_Å": 0.98, "other_bonds_since_the_reactants": "Ga29–Cl194 and F177–Al193 formed"}, {"state": "the surface after the step", "is": "a minimum", "lengths_Å": {"C199–Ga44": 1.94}, "stiff_vibrations_per_cm": [1436, 1446, 3069, 3161, 3171], "bonded_neighbours_Å": {"Ga44": "C199 1.94, F171 1.95, F172 1.95, F175 1.98, F173 2.09, F177 2.14", "C199": "H200 1.09, H201 1.09, H202 1.09, Ga44 1.94"}, "bader_charges_e": {"Ga44": 1.87, "C199": -0.38}, "gap_eV": {"r²SCAN+rVV10": 2.86, "HSE06-D3(BJ)": 3.82}, "band_edges_from_the_vacuum_eV": {"r²SCAN+rVV10": {"highest_filled": -8.29, "lowest_empty": -5.43}, "HSE06-D3(BJ)": {"highest_filled": -8.9, "lowest_empty": -5.07}}, "dipole_e_Å": 0.44, "other_bonds_since_the_reactants": "Ga44–F177 formed"}, {"state": "the leaving gas", "is": "a molecule of AlCH₃ClF", "lengths_Å": {"Al193–F96": 1.64}, "stiff_vibrations_per_cm": [1444, 1445, 3031, 3101, 3125], "bonded_neighbours_Å": {"F96": "Al193 1.64", "Al193": "F96 1.64, C195 1.92, Cl194 2.09"}, "bader_charges_e": {"F96": -0.89, "Al193": 2.44}, "homo_lumo_gap_eV": {"r²SCAN+rVV10": 6.88, "HSE06-D3(BJ)": 7.4}}]}, "structures": {"about": "Positions in Å of the reacting groups and the atoms that hold them, with the vacuum along +z. The minima and saddles are r²SCAN+rVV10's. The slab is periodic in its plane, so two bonded atoms may be printed a cell apart.", "the path's start": "Ga15 -2.31 7.71 14.98; Ga29 -2.06 11.27 14.98; Ga44 1.17 7.80 14.68; F96 -0.49 7.35 15.41; F171 2.97 8.12 14.43; F172 1.02 9.47 15.45; F173 0.57 8.18 12.99; F175 1.53 6.00 14.51; F177 -2.74 8.16 16.72; Al193 -2.50 9.14 18.24; Cl194 -1.46 10.92 17.15; C195 -4.26 9.68 18.83; H196 -4.19 10.35 19.69; H197 -4.84 10.21 18.07; H198 -4.85 8.81 19.15; C199 -1.06 8.31 19.22; H200 -1.42 7.48 19.83; H201 -0.28 7.91 18.57; H202 -0.57 9.01 19.90", "saddle 1": "Ga15 -2.33 7.62 14.96; Ga29 -2.03 11.23 14.94; Ga44 1.18 7.79 14.89; F96 -0.54 7.11 15.08; F171 2.97 8.15 14.46; F172 0.90 9.61 15.24; F173 0.69 8.13 13.08; F175 1.61 5.97 14.54; F177 -2.12 7.97 16.80; Al193 -0.70 8.64 17.68; Cl194 -1.30 10.78 17.12; C195 -1.05 8.53 19.57; H196 -0.32 9.10 20.15; H197 -2.03 8.92 19.82; H198 -1.00 7.50 19.93; C199 1.10 7.81 17.31; H200 0.96 6.86 17.83; H201 1.97 7.54 16.67; H202 1.67 8.49 17.96", "saddle 2": "Ga15 -2.36 7.65 14.91; Ga29 -2.08 11.29 14.86; Ga44 1.33 7.75 15.04; F96 -0.62 7.28 15.31; F171 3.05 8.17 14.35; F172 0.86 9.66 15.17; F173 0.72 8.03 13.17; F175 1.56 5.91 14.45; F177 -2.43 8.06 16.82; Al193 -1.10 8.69 17.74; Cl194 -1.30 10.78 17.22; C195 -0.96 8.05 19.53; H196 -0.10 8.48 20.04; H197 -1.86 8.32 20.10; H198 -0.86 6.97 19.55; C199 1.36 7.73 17.02; H200 0.82 6.87 17.42; H201 2.34 7.79 17.49; H202 0.92 8.72 17.30", "the path's end": "Ga15 -2.53 7.76 14.86; Ga29 -2.07 11.31 14.87; Ga44 1.49 7.74 15.04; F96 -0.94 7.72 15.96; F171 3.12 8.22 14.24; F172 0.92 9.61 15.27; F173 0.69 7.99 13.26; F175 1.52 5.87 14.38; F177 -3.14 8.30 16.64; Al193 -1.58 8.58 17.42; Cl194 -1.40 10.74 17.13; C195 -1.19 7.82 19.13; H196 -0.24 8.19 19.53; H197 -1.97 8.07 19.85; H198 -1.12 6.73 19.06; C199 1.71 7.39 16.93; H200 0.91 6.77 17.32; H201 2.65 6.87 17.09; H202 1.76 8.36 17.44", "the deeper bound state": "Ga29 -2.10 11.32 14.88; Ga44 1.38 7.66 15.15; F96 -1.49 10.96 16.64; F171 3.08 8.18 14.33; F172 0.88 9.59 15.31; F173 0.69 8.01 13.23; F175 1.51 5.86 14.34; F177 -0.68 7.40 15.56; F184 1.02 11.82 16.73; Al193 -0.32 11.50 17.89; Cl194 0.14 9.75 18.94; C195 -0.83 13.14 18.74; H196 0.00 13.51 19.37; H197 -1.10 13.94 18.06; H198 -1.68 12.98 19.41; C199 1.83 7.33 17.00; H200 0.92 7.10 17.55; H201 2.51 6.49 17.08; H202 2.30 8.22 17.41"}, "run_times": ["search for a molecule's low forms with the learned potential OrbMol-v2, 2 runs (7 to 10 atoms): 16 to 21 s each on 8 vCPUs (AMD EPYC).", "search for the step's paths with the learned potential PET-MAD and D3(BJ) (202 atoms): 8,159 s on 16 vCPUs (AMD EPYC).", "r²SCAN+rVV10 relaxation, with the learned potential PET-MAD choosing the steps, 13 runs (192 to 202 atoms): 59 to 1,088 s each on 16 vCPUs (AMD EPYC, Intel Xeon).", "r²SCAN+rVV10 single point, with a search for lower electronic states, 20 runs (192 to 202 atoms): 102 to 469 s each on 16 vCPUs (AMD EPYC, AMD EPYC 9755, Intel Xeon).", "r²SCAN+rVV10 relaxation of a molecule in the DFT code, with the learned potential PET-MAD choosing the steps, 3 runs (7 to 10 atoms): 19 to 100 s each on 8 vCPUs (AMD EPYC, Intel Xeon).", "r²SCAN+rVV10 single point of a molecule in the DFT code, with a search for lower electronic states, 5 runs (7 to 10 atoms): 25 to 54 s each on 8 vCPUs (AMD EPYC).", "r²SCAN+rVV10 search for saddles and their ends in the DFT code, with the learned potential PET-MAD choosing the steps (202 atoms): 8,007 s on 16 vCPUs (AMD EPYC).", "rev-vdW-DF2 single point of a molecule in the DFT code, with a search for lower electronic states, 4 runs (7 to 10 atoms): 18 to 37 s each on 8 vCPUs (AMD EPYC).", "RPBE single point of a molecule in the DFT code, with a search for lower electronic states, 4 runs (7 to 10 atoms): 11 to 88 s each on 8 vCPUs (AMD EPYC, Intel Xeon).", "HSE06-D3(BJ) single point of a molecule in the DFT code, with a search for lower electronic states, 4 runs (7 to 10 atoms): 32 to 118 s each on 8 vCPUs (AMD EPYC, Intel Xeon).", "ωB97M-V single point of a molecule in the DFT code, with a search for lower electronic states, 2 runs (7 to 10 atoms): 50 to 240 s each on 8 vCPUs (AMD EPYC, Intel Xeon).", "rev-vdW-DF2 single point, with a search for lower electronic states, 4 runs (192 to 202 atoms): 66 to 240 s each on 16 vCPUs (AMD EPYC, Intel Xeon).", "RPBE single point, with a search for lower electronic states, 4 runs (192 to 202 atoms): 50 to 239 s each on 16 vCPUs (AMD EPYC, Intel Xeon).", "HSE06-D3(BJ) single point, with a search for lower electronic states, 3 runs (192 to 195 atoms): 19 to 28 s each on one H200.", "ωB97M-V single point, with a search for lower electronic states, 3 runs (192 to 195 atoms): 53 to 64 s each on one H200.", "rev-vdW-DF2 single points on 5 structures in the DFT code, with a search for lower electronic states (202 atoms): 2,057 s on 16 vCPUs (Intel Xeon).", "RPBE single points on 5 structures in the DFT code, with a search for lower electronic states (202 atoms): 959 s on 16 vCPUs (Intel Xeon).", "HSE06-D3(BJ) single points on 5 structures in the DFT code, with a search for lower electronic states (202 atoms): 173 s on one H100.", "ωB97M-V single points on 5 structures in the DFT code, with a search for lower electronic states (202 atoms): 375 s on one H100.", "r²SCAN+rVV10 force constants by finite differences in the DFT code, 6 runs (192 to 202 atoms): 1,730 to 4,588 s each on 16 vCPUs (AMD EPYC, AMD EPYC 9755, Intel Xeon).", "r²SCAN+rVV10 force constants by finite differences in the DFT code, 2 runs (7 to 10 atoms): 241 to 401 s each on 8 vCPUs (AMD EPYC, Intel Xeon).", "search for bound states with the learned potential PET-MAD and D3(BJ) (202 atoms): 478 s on 16 vCPUs (AMD EPYC).", "HSE06-D3(BJ) single point, with a search for lower electronic states (202 atoms): 26 s on one H100.", "ωB97M-V single point, with a search for lower electronic states (202 atoms): 62 s on one H100.", "search for low forms with the learned potential PET-MAD and D3(BJ) (195 atoms): 1,889 s on 16 vCPUs (AMD EPYC).", "r²SCAN+rVV10 relaxation of a molecule in the DFT code, with the learned potential OrbMol-v2 choosing the steps, 2 runs (7 to 10 atoms): 19 to 20 s each on 16 vCPUs (AMD EPYC).", "a run of the DFT code that needed more memory, 2 runs (7 to 10 atoms): 33 to 47 s each on 8 vCPUs (AMD EPYC).", "ωB97M-V single point of a molecule in the DFT code, with a search for lower electronic states, 2 runs (7 to 10 atoms): 16 to 17 s each on one H200."]}